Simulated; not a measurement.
{"material": "amorphous SiO₂/largely crystalline HfO₂ with an oxide layer of 75% Y and 25% Ti", "family": "dipole layers between amorphous silica and largely crystalline hafnia", "design": {"dopant": "Ti", "codopant": "Y", "share": 75}, "added_cations_1e14_per_cm2": {"Ti": 1.81, "Y": 5.44}, "method": "Learned potentials made this structure. NEP89 quenched the two films, and PET-MAD relaxed them, and then, with every mass set to 25 u, melted the middle of the stack at 5000 K, held it at 3200 K for 4.5 ps, cooled it to 1400 K in 9 ps and then to 100 K, and relaxed it. r²SCAN at 500 eV (PAW, Γ point, dipole correction) then relaxed it for up to 12 steps, towards 0.12 eV/Å. Atoms tagged 0 stayed where the potentials put them, and those tagged 2 moved as one body. The undoped stacks' and crystalline oxides' values were calculated beforehand in the DFT code, with the same PAW files. A threshold shift is the vacuum step of a blank, which is the same stack with a layer of HfO₂, less this stack's.", "check_against_measurements": "This method missed its check: for six elements, differences between mean shifts were 0.32 V off, where 0.25 was allowed and predicting no change gives 0.44. That supports a large change's direction, and not its size. The other quantities are unchecked. Measured with Ti alone, in other stacks: about +0.25 V for 1 nm of its oxide (Maeng et al., Applied Physics Letters 96, 082905, 2010). Measured with Y alone, in other stacks: −0.14 V for 0.1 nm of its oxide, and −0.22 V for 0.7 nm (Zheng et al., IEEE Transactions on Electron Devices, 2022).", "limits": "There is no silicon channel, gate metal or fixed charge, and the layer was put at the interface by hand. The potentials have no explicit long-range electrostatics. PET-MAD's energies favour large dipoles more than r²SCAN's do, so it probably exaggerates differences between layers. The slab's free faces can set its gap. The melt's height is fixed by an assumed volume for each oxide, which the added thickness mostly repeats.", "note": "This is one small glass. Its step scatters from glass to glass by 0.6 to 1.2 V, depending on the layer, so only the mean of many is a prediction. A state's shares are as the DFT code divides it among the atoms, and another division would give other shares.", "zero_of_the_shifts": "The blank only adds HfO₂ to HfO₂, which should shift nothing, yet its vacuum step lies 0.26 ± 0.05 V from that of the stack with no layer, for an unknown cause. So the zero of these shifts is unsure by about that much, and those from the blank were mostly more negative than the measured ones. This layer's mean shift is negative from the blank and positive from the stack with no layer, so the calculation doesn't show which way it moves a threshold.", "threshold_shift_of_all_cells_V": {"mean": -0.217, "standard_error": 0.07, "cells": 128, "mean_from_the_stack_with_no_layer": 0.047}, "r2SCAN": {"vacuum_step_hafnia_less_silica_eV": -0.053, "slab_gap_eV": 2.83, "highest_filled_state_shares": {"O": 0.95, "Si": 0.0, "Hf": 0.04, "Y": 0.0, "Ti": 0.0}, "lowest_empty_state_shares": {"O": 0.47, "Si": 0.53, "Hf": 0.0, "Y": 0.0, "Ti": 0.0}, "threshold_shift_V": -1.536, "largest_force_left_eV_per_angstrom": 0.088, "dopants": {"Ti": {"effective_coordination_number": 4.14, "oxygen_bond_angstrom": 1.841, "share_of_its_oxygens_on_Si": 0.44, "share_of_its_oxygens_on_Hf": 0.44}, "Y": {"effective_coordination_number": 5.72, "oxygen_bond_angstrom": 2.253, "share_of_its_oxygens_on_Si": 0.27, "share_of_its_oxygens_on_Hf": 0.73}}, "Si_O_Si_bridges": 42, "oxygens_on_one_Si": 11, "O_O_bonds": 0}, "structure_from_the_learned_potentials": {"cell_angstrom": [10.5, 10.5, 29.0], "elements": "O Si O O Si O O O O O O O Si Si O O Si Si O O Si O O O O O O Si Si O Si Si O Si Si Si O Si O O O Si Si O O O O O Si Si O O Si Si O O O O O O Si O O O O Si O O O O Si O O O O Hf O O Hf O O O O O O O Hf O O O O O O Hf O O O O Hf O O O Hf Hf O O Hf Hf O O O O O O O O Hf O Hf O Hf Hf O Hf O Hf O Hf O Hf Hf O Hf O O Hf O Hf Hf O O Hf O Hf O Y Ti Y O O Y O Y Y O O O O O Y O O O Ti O", "tags": "111010100010011100000100100111111011000101011111000100100001010010110010122222112211112221212122112212111122211111121222122221212111212122211211111111111111111111111", "positions_angstrom": [[6.629, 6.196, 14.196], [0.087, 0.403, 15.079], [0.509, 1.831, 11.173], [10.174, 3.996, 5.186], [5.576, 2.348, 11.25], [6.128, 1.006, 5.664], [5.022, 1.063, 12.05], [4.032, 7.667, 8.288], [0.287, 7.834, 7.502], [8.171, 8.088, 7.852], [4.772, 10.28, 15.208], [9.475, 1.37, 5.578], [5.433, 10.312, 6.559], [3.448, 3.927, 9.521], [9.631, 8.626, 9.884], [9.169, 0.135, 11.629], [9.619, 8.668, 8.252], [2.504, 10.096, 6.82], [2.319, 4.42, 5.565], [2.261, 8.677, 6.018], [0.765, 8.012, 5.958], [6.699, 7.016, 9.858], [1.303, 0.606, 6.447], [10.314, 9.224, 5.347], [7.25, 9.234, 10.954], [5.412, 8.695, 6.241], [7.575, 3.194, 5.488], [2.517, 5.392, 12.064], [2.055, 8.406, 11.971], [4.678, 2.898, 9.956], [6.033, 8.199, 10.81], [0.168, 0.532, 12.055], [10.188, 4.033, 9.774], [4.936, 7.294, 6.984], [5.868, 7.587, 13.862], [0.869, 3.313, 10.658], [6.409, 2.52, 7.791], [6.594, 1.3, 8.852], [6.242, 6.45, 7.431], [2.097, 3.055, 9.638], [8.523, 5.543, 8.41], [8.83, 9.088, 11.276], [10.264, 0.127, 6.231], [6.876, 1.608, 10.333], [1.328, 4.251, 11.893], [3.012, 8.937, 13.125], [7.796, 8.052, 16.308], [4.865, 9.118, 10.108], [9.132, 2.937, 5.895], [0.816, 5.0, 5.819], [6.099, 10.469, 8.041], [3.348, 5.171, 10.583], [6.217, 2.586, 6.166], [9.75, 4.507, 8.284], [0.954, 9.631, 11.848], [9.269, 3.171, 7.499], [0.504, 5.069, 7.417], [4.152, 6.164, 6.107], [0.719, 6.55, 5.254], [2.494, 8.242, 10.418], [3.755, 4.588, 6.338], [1.711, 6.82, 12.23], [2.544, 9.824, 8.412], [3.454, 4.271, 7.901], [9.058, 8.149, 12.579], [7.463, 6.754, 8.424], [6.064, 3.51, 12.18], [4.268, 2.31, 14.432], [3.888, 0.28, 6.418], [4.923, 3.544, 5.839], [3.476, 8.775, 9.314], [9.679, 10.195, 7.694], [1.627, 0.534, 19.531], [2.758, 2.45, 21.794], [0.032, 2.442, 21.988], [4.162, 7.691, 22.284], [2.79, 0.693, 23.744], [8.041, 0.693, 23.745], [0.067, 4.184, 18.503], [1.259, 5.713, 17.892], [0.026, 5.938, 21.993], [8.036, 4.192, 23.759], [1.414, 4.238, 19.984], [6.43, 2.586, 17.998], [4.42, 4.38, 16.285], [3.751, 5.886, 18.14], [9.408, 4.188, 22.284], [2.786, 4.19, 23.754], [0.351, 0.687, 23.803], [7.24, 3.84, 15.581], [2.749, 5.936, 21.796], [6.637, 4.182, 19.959], [7.999, 5.936, 21.798], [7.882, 5.807, 19.615], [8.008, 2.452, 21.798], [0.032, 9.436, 21.985], [6.411, 9.042, 18.524], [3.84, 7.668, 20.223], [1.499, 2.441, 23.376], [8.038, 7.689, 23.749], [1.51, 7.944, 19.141], [5.597, 7.696, 23.814], [6.084, 9.01, 16.456], [5.322, 0.725, 18.484], [1.289, 2.624, 18.014], [9.21, 4.227, 20.12], [4.162, 4.192, 22.283], [6.75, 2.444, 23.381], [5.278, 9.441, 21.992], [3.922, 2.312, 18.093], [9.218, 0.794, 20.094], [9.476, 9.394, 18.17], [8.7, 7.625, 20.119], [3.959, 4.124, 20.06], [6.868, 8.85, 14.191], [0.347, 7.69, 23.808], [5.155, 4.317, 18.361], [5.602, 0.692, 23.806], [9.414, 7.687, 22.281], [5.594, 4.192, 23.812], [8.043, 9.497, 19.596], [4.167, 0.694, 22.28], [2.786, 7.689, 23.751], [6.746, 5.941, 23.384], [5.283, 2.445, 21.991], [7.778, 2.507, 19.695], [5.275, 5.944, 21.997], [2.877, 9.382, 19.582], [2.756, 9.44, 21.795], [2.497, 6.133, 19.651], [2.75, 5.694, 16.33], [9.037, 2.67, 18.045], [1.498, 9.437, 23.376], [6.53, 5.835, 18.073], [8.008, 9.44, 21.796], [2.584, 2.422, 19.671], [0.344, 4.188, 23.81], [9.418, 0.688, 22.278], [6.748, 9.441, 23.378], [4.05, 0.709, 20.162], [6.659, 0.392, 16.864], [1.494, 5.936, 23.38], [9.191, 5.736, 17.982], [7.66, 2.056, 16.233], [3.506, 5.193, 13.317], [5.384, 4.275, 14.081], [8.802, 8.169, 14.452], [0.0, 7.581, 17.308], [4.792, 7.69, 15.161], [0.282, 1.004, 13.602], [7.752, 5.808, 16.178], [1.878, 7.492, 16.069], [2.919, 9.146, 15.2], [2.827, 2.471, 16.096], [9.53, 6.711, 15.145], [1.7, 4.191, 15.781], [9.54, 1.243, 15.97], [10.127, 9.338, 15.061], [3.96, 9.745, 17.846], [10.434, 0.828, 18.196], [5.505, 7.634, 12.252], [6.95, 1.467, 14.427], [1.527, 0.461, 15.872], [5.337, 0.956, 13.919], [6.752, 0.755, 19.864]]}, "structure_after_r2SCAN": {"cell_angstrom": [10.5, 10.5, 29.0], "elements": "O Si O O Si O O O O O O O Si Si O O Si Si O O Si O O O O O O Si Si O Si Si O Si Si Si O Si O O O Si Si O O O O O Si Si O O Si Si O O O O O O Si O O O O Si O O O O Si O O O O Hf O O Hf O O O O O O O Hf O O O O O O Hf O O O O Hf O O O Hf Hf O O Hf Hf O O O O O O O O Hf O Hf O Hf Hf O Hf O Hf O Hf O Hf Hf O Hf O O Hf O Hf Hf O O Hf O Hf O Y Ti Y O O Y O Y Y O O O O O Y O O O Ti O", "tags": "111010100010011100000100100111111011000101011111000100100001010010110010122222112211112221212122112212111122211111121222122221212111212122211211111111111111111111111", "positions_angstrom": [[6.602, 6.094, 13.939], [0.143, 0.309, 14.827], [0.426, 1.762, 10.984], [10.174, 3.996, 5.186], [5.563, 2.322, 11.116], [6.128, 1.006, 5.664], [4.993, 0.994, 11.804], [4.032, 7.667, 8.288], [0.287, 7.834, 7.502], [8.171, 8.088, 7.852], [4.86, 10.19, 14.981], [9.475, 1.37, 5.578], [5.433, 10.312, 6.559], [3.432, 3.884, 9.499], [9.637, 8.648, 9.859], [9.171, 0.061, 11.719], [9.619, 8.668, 8.252], [2.504, 10.096, 6.82], [2.319, 4.42, 5.565], [2.261, 8.677, 6.018], [0.765, 8.012, 5.958], [6.697, 7.033, 9.838], [1.303, 0.606, 6.447], [10.314, 9.224, 5.347], [7.23, 9.287, 10.861], [5.412, 8.695, 6.241], [7.575, 3.194, 5.488], [2.449, 5.333, 12.069], [2.03, 8.337, 11.9], [4.654, 2.816, 9.821], [6.014, 8.244, 10.724], [0.214, 0.474, 11.916], [10.184, 4.058, 9.772], [4.936, 7.294, 6.984], [5.861, 7.506, 13.682], [0.842, 3.267, 10.611], [6.409, 2.52, 7.791], [6.594, 1.3, 8.852], [6.242, 6.45, 7.431], [2.07, 3.037, 9.589], [8.523, 5.543, 8.41], [8.795, 9.065, 11.218], [10.264, 0.127, 6.231], [6.951, 1.661, 10.3], [1.311, 4.145, 11.891], [2.951, 8.9, 13.061], [7.908, 7.919, 16.042], [4.858, 9.18, 10.042], [9.132, 2.937, 5.895], [0.816, 5.0, 5.819], [6.099, 10.469, 8.041], [3.351, 5.067, 10.641], [6.217, 2.586, 6.166], [9.75, 4.507, 8.284], [0.967, 9.573, 11.648], [9.269, 3.171, 7.499], [0.504, 5.069, 7.417], [4.152, 6.164, 6.107], [0.719, 6.55, 5.254], [2.546, 8.122, 10.378], [3.755, 4.588, 6.338], [1.634, 6.757, 12.153], [2.544, 9.824, 8.412], [3.454, 4.271, 7.901], [9.002, 7.968, 12.363], [7.463, 6.754, 8.424], [6.003, 3.532, 11.989], [4.204, 2.207, 14.127], [3.888, 0.28, 6.418], [4.923, 3.544, 5.839], [3.47, 8.776, 9.298], [9.679, 10.195, 7.694], [1.645, 0.478, 19.155], [2.77, 2.4, 21.38], [0.044, 2.391, 21.575], [4.174, 7.641, 21.87], [2.802, 0.643, 23.331], [8.054, 0.643, 23.331], [0.096, 4.134, 18.121], [1.275, 5.654, 17.52], [0.038, 5.888, 21.579], [8.048, 4.142, 23.346], [1.418, 4.175, 19.606], [6.399, 2.506, 17.596], [4.341, 4.221, 15.941], [3.764, 5.852, 17.671], [9.421, 4.138, 21.87], [2.798, 4.14, 23.34], [0.363, 0.636, 23.39], [7.201, 3.747, 15.266], [2.761, 5.886, 21.383], [6.637, 4.127, 19.541], [8.011, 5.886, 21.385], [7.887, 5.758, 19.22], [8.021, 2.402, 21.384], [0.045, 9.386, 21.571], [6.431, 8.894, 18.228], [3.866, 7.602, 19.805], [1.512, 2.391, 22.962], [8.051, 7.639, 23.336], [1.529, 7.897, 18.746], [5.609, 7.646, 23.4], [6.171, 8.884, 16.211], [5.31, 0.684, 18.099], [1.29, 2.563, 17.65], [9.208, 4.171, 19.718], [4.174, 4.142, 21.87], [6.763, 2.394, 22.967], [5.29, 9.39, 21.578], [3.909, 2.223, 17.713], [9.222, 0.761, 19.696], [9.5, 9.351, 17.798], [8.749, 7.566, 19.704], [3.956, 4.111, 19.633], [6.901, 8.737, 13.984], [0.359, 7.639, 23.395], [5.151, 4.284, 17.954], [5.614, 0.642, 23.392], [9.426, 7.637, 21.867], [5.607, 4.142, 23.399], [8.075, 9.447, 19.217], [4.18, 0.644, 21.866], [2.799, 7.639, 23.337], [6.758, 5.891, 22.97], [5.295, 2.395, 21.577], [7.776, 2.454, 19.298], [5.287, 5.894, 21.584], [2.884, 9.307, 19.212], [2.768, 9.389, 21.382], [2.545, 6.057, 19.217], [2.722, 5.608, 15.828], [9.024, 2.622, 17.637], [1.511, 9.386, 22.962], [6.544, 5.772, 17.651], [8.02, 9.389, 21.383], [2.584, 2.358, 19.282], [0.357, 4.138, 23.396], [9.431, 0.638, 21.865], [6.761, 9.391, 22.964], [4.074, 0.638, 19.757], [6.788, 0.259, 16.579], [1.507, 5.886, 22.966], [9.209, 5.671, 17.618], [7.67, 1.963, 15.909], [3.367, 5.226, 13.408], [5.384, 4.172, 13.918], [8.838, 8.071, 14.224], [0.001, 7.511, 16.998], [4.818, 7.596, 14.987], [0.537, 0.98, 13.418], [7.843, 5.677, 15.823], [1.85, 7.414, 15.721], [2.982, 9.108, 15.164], [2.758, 2.408, 15.765], [9.603, 6.604, 14.822], [1.592, 4.105, 15.442], [9.535, 1.163, 15.601], [10.18, 9.264, 14.715], [3.971, 9.649, 17.452], [10.454, 0.769, 17.832], [5.426, 7.63, 12.108], [6.916, 1.41, 14.106], [1.499, 0.34, 15.753], [5.304, 0.858, 13.667], [6.756, 0.697, 19.458]]}, "run_times": ["melt and quench of 2 cells with the learned potential PET-MAD, 64 runs (165 atoms): 2,120 to 9,281 s each on 4 vCPUs (AMD EPYC, Intel Xeon).", "r²SCAN relaxation, 128 runs (165 atoms): 113 to 1,138 s each on 16 vCPUs (AMD EPYC, Intel Xeon).", "HSE06 single point, 4 runs (165 atoms): 720 to 931 s each on 16 vCPUs (Intel Xeon)."]}